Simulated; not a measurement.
{"formula": "InSbSe", "space_group": "Cm", "property": "point defect", "of": {"defect": "Br on Se's site", "site": ["Se", "2a", 0.8943, 0, 0.2162]}, "method": {"name": "r²SCAN+rVV10 supercell at one k-point, searched from several starting structures in PBEsol, corrected for its size, and set against HSE06's band edges", "program": "VASP 6.6.1, with our DFT code for the band edges and the permittivity, and pydefect 0.10.1 for the correction"}, "notes": ["Charges from +1 to −3 were calculated, in a supercell of 48 atoms whose images lie 10.6 Å apart. There, at one mean-value k-point, away from Γ, VASP relaxed 21 defect structures with PBEsol, and then, with r²SCAN+rVV10, the best at each charge that the defect held. A relaxation stops, often at its first step in the second functional, once it is predicted to gain under 4 meV more in the first or 8 meV in the second, and that gain is counted. One that runs out of steps may have up to 50 meV left. The size correction (after Kumagai and Oba) uses a static permittivity of 8.2 to 11.4 by axis. Of two sites it is on the one that is lowest at a charge of +1, by 0.03 eV in PBEsol. Its other charges were started only there, and on another site its levels may differ.", "Only the nearest neighbours are listed, so longer bonds may be left out.", "The remaining notes are on the crystal's structure and ground state.", "The gap in r²SCAN+rVV10 is typically 20 to 30% too narrow, by our tests."], "structure": {"cell": {"a": 15.952, "b": 4.063, "c": 6.801, "beta": 114.14}, "sites": [["In", "2a", 0, 0, 0], ["In", "2a", 0.4903, 0, 0.4518], ["Sb", "2a", 0.1882, 0, 0.2714], ["Sb", "2a", 0.6816, 0, 0.5589], ["Se", "2a", 0.4206, 0, 0.7426], ["Se", "2a", 0.8943, 0, 0.2162]], "relaxed_in": "r²SCAN+rVV10", "starting_structure": "a calculated one from the Alexandria database"}, "values": {"host_band_gap_eV": 1.51, "stable_charges": [1, -1], "transition_levels": [{"charges": "+1/-1", "above_valence_band_eV": 1.29, "below_conduction_band_eV": 0.22}], "formation_energy_with_fermi_level_at_valence_band_top_eV": {"+1": -0.13, "-1": 2.45, "-2": 4.24, "-3": 6.25}, "formation_energy_with_fermi_level_in_mid_gap_eV": 0.62, "growth_for_these_energies": {"favours_the_defect": "most", "chemical_potentials_from_elements_at_0_K_eV": {"Br": -1.23, "Se": -0.91}, "in_equilibrium_with": ["the phases into which the crystal would decompose, in its place", "elemental Sb", "solid InSe from the Materials Project", "solid InSb from the Materials Project", "solid InSeBr (structure by analogy)"]}}, "ground_state": {"method": "r²SCAN+rVV10", "program": "our DFT code", "energy_above_hull_meV_per_atom": 29, "magnetic_order": "none"}, "notes_on_the_results": {"notes": ["Aligned by the mean electrostatic potential, HSE06's valence-band top lies 0.16 eV below r²SCAN+rVV10's, and its conduction-band bottom 0.15 eV above r²SCAN+rVV10's, whose gap is 1.20 eV with the supercell's settings. These values leave out spin–orbit coupling, which narrows the ground state's gap by 0.05 eV. Unless it is said below, a deep level stays put while those edges move, so its depth changes by that edge's shift.", "The level (+1/−1) takes more than one electron at once (negative U), and there the charge 0 lies 0.18 eV higher by a hydrogen-like estimate.", "At a charge of +1, it has 3 In at 2.82 Å, where Se had 3 In at 2.65 Å. At a charge of −1, it has 2 In at 2.75 to 3.15 Å and 1 Sb at 3.31 Å, where Se had 3 In at 2.65 Å (of which 1 In is now 3.73 Å away), and lies 1.3 Å off the site.", "At a charge of −3 it or the atoms near it can rearrange, but the best such structure that was found misses being stable by 0.78 eV where it comes nearest: it has 3 Sb at 3.08 to 3.29 Å, where Se had 3 In at 2.65 Å (of which 3 In are now 3.98 to 4.10 Å away), and lies 2.4 Å off the site.", "These energies put the crystal 29 meV per atom above its competing phases of other formulas, which is within the functional's error, so it is taken as level with them, which narrows the chemical potentials' range or fixes them.", "Br₂ is taken as no richer than at 1000 K and 1 bar, and all else is at 0 K. With the Fermi level less than 0.13 eV above the valence-band top its energy is below zero, so it would form until it had pushed the Fermi level back."], "on_the_method": {"known_error": "Twenty donors' levels were 0.15 eV from measured ones on average, but the seven deeper than 0.1 eV were 0.4 off and the worst 1.4; formation energies were 0.5 eV off for Schottky and Frenkel pairs, nearly all in halides, and a like calculation of neutral oxygen vacancies was 0.8 eV off."}}, "run_times": {"this_property": ["Our DFT code, r²SCAN single point, 2 runs (6 atoms): 10 s (48 k-points) and 21 s (192 k-points) on 4 vCPUs (AMD EPYC).", "Our DFT code, r²SCAN single point with band energies, 3 runs (6 atoms, 48 k-points): from 8 s (bands at 17 k-points) to 13 s (bands at 91 k-points) on 4 vCPUs (AMD EPYC), summing to 30 s.", "Our DFT code, HSE06 single point with band energies (6 atoms, 80 k-points, bands at 6 k-points): 2.9 min on 16 vCPUs (AMD EPYC).", "Our DFT code, r²SCAN single point with band energies (6 atoms, 135 k-points, bands at 4 k-points): 12 s on 4 vCPUs (AMD EPYC).", "Our DFT code, r²SCAN DFPT Γ-point phonons, permittivity and Born charges with their ground state (6 atoms, 80 k-points, 280-point k-mesh for the density and further k-points of its own for the field's response): 49 s on 16 vCPUs (AMD EPYC).", "pydefect, finite-size charge corrections, 22 runs: 2 to 3 s each on 4 vCPUs, summing to 45 s.", "Its runs, timed or not, include those on the perfect crystal, and any on an element, but not those behind its hull of competing phases."]}}